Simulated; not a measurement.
{"property": "formation energy and charge levels of a defect in a 2D semiconductor or insulator", "host": "monolayer InSe (GaSe type)", "formula": "InSe", "defect": "an interstitial of Ru inside the layer", "symbol": "Ru_i", "series": ["Interstitials in monolayer InSe, with what is put in changing", "Monolayers with Ru as an interstitial, with the host changing"], "method": "Plane-wave PAW DFT in our DFT code, on a free-standing monolayer that repeats only in its plane, with no symmetry and no vibrations. r²SCAN+rVV10 made 85 rough relaxations in a cell of 36 sites at one k-point, from different sites, remade bonds, random moves and net spins, and from the lowest neutral shapes among 120 relaxations in a learned potential. The search had no starts from the learned potential PET-MAD. In 3,051 other cases its starts gave a neutral form over 0.1 eV (4% of a typical gap) below the other first starts' in 1.0%, and such a form of another defect in 2.4%. That test covered only neutral states. r²SCAN+rVV10 relaxed the lowest few at each charge in the main cell of 144 sites at Γ, and HSE06, which has no dispersion here, relaxed the lowest few of those, and each charge's shape at the next. r²SCAN+rVV10 also tried HSE06's lowest. rev-vdW-DF2 relaxed only r²SCAN+rVV10's lowest, or failing that HSE06's. Each of these three functionals has its own lattice, which is held. Forces were brought under 0.025 eV/Å. The charges from −2 to +2 were tried. The screened hybrid is a single point on HSE06's structure. It is r²SCAN with a share of exact exchange that follows the sheet's calculated screening, from 14% at short range to 100% at long range. Spin–orbit coupling is only in the values that name it, which are single points with any moment along the normal. Each listed charge's lowest state in the main cell was tested by our DFT code's search for lower electronic states. A charged cell is corrected to a lone defect by our own form of the dielectric-slab correction (after Komsa and others, Phys. Rev. X 4, 031044), with r²SCAN+rVV10's static polarisabilities and the far atoms' potentials.", "lab_check_and_known_error": "This kind missed its lab check for levels, sites and ionisation energies, and passed it for the type of doping. The levels were measured by tunnelling in Mo and W dichalcogenides on substrates, while these sheets are free, and are themselves uncertain by 0.1 to 0.35 eV. With spin–orbit shifts added, HSE06's one-electron levels missed 21 measured depths by 0.30 eV on average (14% of the gap, against a mark of 10%), mostly by being shallower, and ordered 87% of clearly different pairs rightly. Its charge transition levels missed 12 by 0.29 eV (15%), the screened hybrid's by 0.27 (14%), and both ordered only 55% rightly. HSE06 had the measured type of doping in 24 of 26 cases, and the site, shape or spin in 10 of 14, some of them measured on thicker crystals, and two hosts' ionisation energies missed by 3% on average. Before doubtful measurements were set aside those were 25 of 29, 10 of 15 and, for three hosts, 6%. No formation energy was checked against a measurement. In r²SCAN+rVV10, and mostly in Mo and W dichalcogenides, a cell about twice as large moved formation energies and levels by 0.02 eV on average (under 1% of the mean energy or gap), though a shallow carrier's can move by 0.2. In that functional VASP repeated 49 formation energies to 0.02 eV on average (0.7% of their mean size), and 99 levels to under 0.01 eV (0.3% of the gap). In 59 cases from across this kind, a search with three times the starts found an HSE06 state that was over 0.1 eV lower (4% of a typical gap) at 10 of 195 charges, by up to 0.85 eV, though at none in a Mo or W dichalcogenide.", "definitions": "A defect counts as named while its guests stay near their sites and no other atom leaves its own by most of a bond. Other defects of the same atoms, such as swaps, weren't searched in full. Charge transition levels are thermodynamic, between the lowest shapes and spins found at each charge, and include the weakly screened energy of charging a sheet in vacuum. Of the band gaps, only the screened hybrid's and G₀W₀'s have that energy too, so a level just beyond another method's edge (a negative depth) can be inside a free sheet's gap. The screened hybrid's depths can be a few tenths of an eV too large, as its gap is mostly wider than G₀W₀'s and lacks spin–orbit coupling. A substrate or a dielectric would narrow the gap, and make donors and acceptors shallower. A carrier spreads over the cell if its mean weight on the outer half of the atoms is over 60% of that on all. A charge that is only such a carrier isn't counted, and a method that doesn't hold a charge has no value for its levels. A defect that is positive at mid-gap acts as a donor, and one that is negative as an acceptor, while a neutral one may still be a deep trap. There two charges are given where a level lies within 0.1 eV, and a neutral defect's spread carrier counts as given up. The screening length is 2π times the in-plane polarisability. One-electron levels are Kohn–Sham eigenvalues above that method's valence band, aligned by the far atoms with no charge correction. They're among the ten bands on either side of the last filled one, less those that spread over the cell. Without spin or spin–orbit coupling each holds two electrons. HSE06's solid reservoirs have r²SCAN+rVV10's cells, which are scaled to its own minimum unless they hold layers, chains or molecules. In a limit that is rich in one of the host's elements, the monolayer sets the other's, and no further compound is considered. A method in which the monolayer is unstable against its elements has no such limits. Heights count from the bent sheet, and nearest atoms are in Å from the defect's middle, with z along the normal. Moments are Hirshfeld's. A small v is a vacancy.", "notes": ["HSE06 suits metals poorly, so its formation energies that rest on metallic Ru are less sure, though the levels don't rest on that. In HSE06, r²SCAN+rVV10 and rev-vdW-DF2 that metal has a cohesion of about 5.3, 6.7 and 7.2 eV an atom.", "In HSE06 the level to the charge -2 lies well inside the conduction band, and isn't listed."], "host_values": {"lattice_constants_Å": {"HSE06": [4.039], "r²SCAN+rVV10": [4.007], "rev-vdW-DF2": [4.049]}, "bonds_in_HSE06_Å": {"In–Se": [2.65], "In–In": [2.8]}, "band_gap_eV": {"HSE06": 2.27, "screened hybrid": 3.18, "r²SCAN+rVV10": 2.07, "rev-vdW-DF2": 1.46, "r²SCAN+rVV10 with spin–orbit coupling": 2.05, "G₀W₀ from r²SCAN, on HSE06's structure": 3.02}, "valence_band_from_the_vacuum_eV": {"HSE06": -6.43, "screened hybrid": -6.95, "r²SCAN+rVV10": -6.27, "rev-vdW-DF2": -6.16, "r²SCAN+rVV10 with spin–orbit coupling": -6.24}, "static_screening_length_in_r²SCAN+rVV10_Å": 40.1, "carriers_trapped_by_the_perfect_sheet": {"about": "In the same cells and methods, the sheet with no defect was searched for a pair of holes or of electrons that traps itself, from joined atoms and broken bonds, and in HSE06 for a single carrier, from a few distortions. A positive depth means that they are lower trapped than in the band, and a negative one that the state is metastable. No barrier to trapping was calculated, and none of this was checked against a measurement.", "states": [{"carriers": "a hole", "structure_in_HSE06": "No bond is made or broken. The largest moment is 0.09 μB, on Se.", "transition": "(+1/0)", "above_the_valence_band_eV": {"HSE06": -0.24, "screened hybrid": 0.2}}, {"carriers": "two holes", "structure_in_HSE06": "One In lies 1.09 Å outwards from a site of In, with 3 Se at 2.52 Å. One In lies 1.09 Å outwards from a site of In, with 3 Se at 2.52 Å. Those two sites are 2.80 Å apart, one above the other.", "transition": "(+2/0)", "above_the_valence_band_eV": {"HSE06": -0.41, "screened hybrid": -0.05, "r²SCAN+rVV10": -0.74}}]}, "formation_energy_eV_per_formula_unit": {"HSE06": -1.29, "r²SCAN+rVV10": -1.2, "rev-vdW-DF2": -0.89}}, "formation_energy_when_neutral_eV": {"from hcp Ru": {"HSE06": 1.55, "r²SCAN+rVV10": 2.05, "rev-vdW-DF2": 2.15}}, "energy_released_as_the_free_neutral_atom_joins_the_sheet_eV": {"HSE06": 3.73, "r²SCAN+rVV10": 4.62, "rev-vdW-DF2": 5.01}, "charge_with_the_Fermi_level_at_mid_gap": {"HSE06": "0", "screened hybrid": "0", "r²SCAN+rVV10": "0", "rev-vdW-DF2": "0"}, "charges_stable_within_the_gap": {"HSE06": [1, 0, -1], "screened hybrid": [1, 0, -1]}, "charge_transition_levels": [{"transition": "(+2/+1)", "from_the_vacuum_eV": {"HSE06": -7.13, "screened hybrid": -7.22, "r²SCAN+rVV10": -7.11, "rev-vdW-DF2": -7.01, "r²SCAN+rVV10 with spin–orbit coupling": -7.1}, "above_the_valence_band_eV": {"HSE06": -0.7, "screened hybrid": -0.28, "r²SCAN+rVV10": -0.84, "rev-vdW-DF2": -0.85, "r²SCAN+rVV10 with spin–orbit coupling": -0.86}, "below_the_conduction_band_eV": {"HSE06": 2.97, "screened hybrid": 3.46, "r²SCAN+rVV10": 2.91, "rev-vdW-DF2": 2.31, "r²SCAN+rVV10 with spin–orbit coupling": 2.91}, "notes_on_the_results": {"caution": ["In HSE06 and the screened hybrid the perfect sheet's own level for trapped holes is deeper than this one or within 0.2 eV of it, so in this step the defect holds them little better, if at all."]}}, {"transition": "(+1/0)", "from_the_vacuum_eV": {"HSE06": -5.72, "screened hybrid": -5.77, "r²SCAN+rVV10": -5.81, "rev-vdW-DF2": -5.93, "r²SCAN+rVV10 with spin–orbit coupling": -5.8}, "above_the_valence_band_eV": {"HSE06": 0.71, "screened hybrid": 1.18, "r²SCAN+rVV10": 0.46, "rev-vdW-DF2": 0.23, "r²SCAN+rVV10 with spin–orbit coupling": 0.44}, "below_the_conduction_band_eV": {"HSE06": 1.55, "screened hybrid": 2.0, "r²SCAN+rVV10": 1.62, "rev-vdW-DF2": 1.23, "r²SCAN+rVV10 with spin–orbit coupling": 1.61}}, {"transition": "(0/-1)", "from_the_vacuum_eV": {"HSE06": -4.34, "screened hybrid": -4.44, "r²SCAN+rVV10": -4.42, "rev-vdW-DF2": -4.49, "r²SCAN+rVV10 with spin–orbit coupling": -4.42}, "above_the_valence_band_eV": {"HSE06": 2.09, "screened hybrid": 2.51, "r²SCAN+rVV10": 1.85, "rev-vdW-DF2": 1.67, "r²SCAN+rVV10 with spin–orbit coupling": 1.82}, "below_the_conduction_band_eV": {"HSE06": 0.18, "screened hybrid": 0.67, "r²SCAN+rVV10": 0.22, "rev-vdW-DF2": -0.2, "r²SCAN+rVV10 with spin–orbit coupling": 0.22}}], "agreement_of_the_methods": "HSE06, r²SCAN+rVV10 and rev-vdW-DF2 agree on the sign of the formation energy from the elements, and span 0.60 eV, or 28% of the largest. HSE06, screened hybrid, r²SCAN+rVV10 and rev-vdW-DF2 agree on its charge at mid-gap. From the vacuum, the 4 functionals' (+2/+1) levels span 0.21 eV, or 9% of HSE06's gap. From the vacuum, the 4 functionals' (+1/0) levels span 0.21 eV, or 9% of HSE06's gap. From the vacuum, the 4 functionals' (0/-1) levels span 0.15 eV, or 7% of HSE06's gap.", "states": [{"charge": 2, "method": "HSE06", "net_spin_μB": 2, "structure": "One Ru lies in the sheet's middle plane, in line with a site of Se along the normal, with 2 Se at 2.70 Å and 6 In at 2.83 Å.", "largest_moments_μB": ["Ru 1.44", "In 0.05", "In 0.05", "In 0.05", "In 0.05", "In 0.05", "In 0.05"], "Bader_charges_e": ["Ru -0.25"], "one_electron_levels_in_the_gap_eV": {"HSE06": ["1.16: up, empty, 39% on In, 35% on Se, 26% on Ru", "0.76 (×2): down, empty, 55% on Ru, 25% on In, 20% on Se", "1.73: down, empty, 42% on In, 30% on Ru, 28% on Se"], "r²SCAN+rVV10 with spin–orbit coupling": ["0.19: empty", "0.28: empty", "0.78: empty", "1.31: empty", "1.87 (×2): empty"]}, "charge_correction_eV": 2.73, "nearest_atoms": ["Ru 0.00 0.00 0.00", "Se 0.00 0.00 2.69", "Se 0.00 0.00 -2.69", "In 0.00 -2.39 1.52", "In 2.07 1.19 1.52", "In 2.06 1.19 -1.52", "In -2.07 1.19 1.52", "In 0.00 -2.38 -1.52", "In -2.07 1.19 -1.52"], "next_states_found": [{"higher_by_eV": {"HSE06": 0.22}, "net_spin_μB": 0, "structure": "One Ru lies in the sheet's middle plane, in line with a site of Se along the normal, with 2 Se at 2.72 Å and 6 In at 2.79 (×4) and 2.81 (×2) Å."}]}, {"charge": 1, "method": "HSE06", "net_spin_μB": 1, "structure": "One Ru lies in the sheet's middle plane, in line with a site of Se along the normal, with 2 Se at 2.72 Å and 6 In at 2.77 (×4) and 2.81 (×2) Å.", "largest_moments_μB": ["Ru 0.85"], "Bader_charges_e": ["Ru -0.36"], "one_electron_levels_in_the_gap_eV": {"HSE06": ["1.62: up, empty, 41% on In, 30% on Ru, 29% on Se", "1.61: down, empty, 56% on Ru, 27% on In, 17% on Se", "1.96: down, empty, 43% on In, 32% on Ru, 25% on Se"], "r²SCAN+rVV10 with spin–orbit coupling": ["0.01: filled", "0.89: empty", "1.10: empty", "1.45: empty"]}, "charge_correction_eV": 0.69, "nearest_atoms": ["Ru 0.00 0.00 0.00", "Se -0.07 0.04 2.72", "Se -0.07 0.04 -2.73", "In -0.17 -2.32 -1.49", "In -0.17 -2.32 1.49", "In 1.93 1.31 -1.49", "In 1.93 1.31 1.49", "In -2.08 1.20 -1.46", "In -2.08 1.20 1.46"]}, {"charge": 0, "method": "HSE06", "net_spin_μB": 0, "structure": "One Ru lies in the sheet's middle plane, in line with a site of Se along the normal, with 6 In at 2.72 Å and 2 Se at 2.78 Å.", "Bader_charges_e": ["Ru -0.58"], "one_electron_levels_in_the_gap_eV": {"HSE06": ["0.50 (×2): filled, 49% on Ru, 26% on In, 25% on Se", "2.20: empty, 43% on In, 33% on Ru, 24% on Se"], "r²SCAN+rVV10 with spin–orbit coupling": ["0.01 (×2): filled", "0.15 (×2): filled", "0.59 (×2): filled", "0.69 (×2): filled", "1.61 (×2): empty"]}, "nearest_atoms": ["Ru 0.00 0.00 0.00", "In 1.99 1.15 -1.45", "In 1.99 1.15 1.45", "In 0.00 -2.30 1.45", "In 0.00 -2.30 -1.45", "In -2.00 1.15 1.45", "In -2.00 1.15 -1.45", "Se -0.01 0.00 -2.78", "Se -0.01 0.00 2.78"], "next_states_found": [{"higher_by_eV": {"HSE06": 0.25}, "net_spin_μB": 2, "structure": "One Ru lies in the sheet's middle plane, in line with a site of Se along the normal, with 6 In at 2.70 (×4) and 2.73 (×2) Å and 2 Se at 3.04 Å."}]}, {"charge": -1, "method": "HSE06", "net_spin_μB": 1, "structure": "One Ru lies 0.09 Å from the sheet's middle plane, in line with a site of Se along the normal, with 6 In at 2.63 (×3) and 2.66 (×3) Å and 1 Se at 2.98 Å.", "largest_moments_μB": ["Ru 0.84", "Se 0.16"], "Bader_charges_e": ["Ru -0.73"], "one_electron_levels_in_the_gap_eV": {"HSE06": ["0.04 (×2): up, filled, 65% on Se, 34% on In", "0.72 (×2): up, filled, 45% on Ru, 28% on In, 27% on Se", "0.89: up, filled, 45% on Se, 38% on Ru, 17% on In", "0.05 (×2): down, filled, 65% on Se, 34% on In", "0.12 (×2): down, filled, 47% on Ru, 39% on Se, 14% on In", "0.97 (×2): down, filled, 52% on Ru, 26% on In, 22% on Se"], "r²SCAN+rVV10 with spin–orbit coupling": ["0.04 (×5): filled", "0.19 (×2): filled", "0.32: filled", "0.79: filled", "0.87: filled", "1.01: filled", "1.04: filled", "1.13: filled"]}, "charge_correction_eV": 0.68, "nearest_atoms": ["Ru 0.00 0.00 -0.09", "In 1.91 1.11 -1.51", "In 0.00 -2.21 -1.52", "In -1.92 1.11 -1.51", "In 1.85 1.06 1.51", "In 0.00 -2.13 1.50", "In -1.85 1.07 1.50", "Se -0.01 0.00 -3.06", "Se -0.01 0.00 3.16"], "next_states_found": [{"higher_by_eV": {"HSE06": 0.71}, "net_spin_μB": 1, "structure": "One Ru lies 0.35 Å from the sheet's middle plane, in a hollow, with 6 In at 2.60 (×2), 2.69 (×2), 2.73 and 2.78 Å and 1 Se at 2.74 Å. The sheet bends by 0.2 Å across the cell."}]}], "lowest_neutral_shapes_of_the_search": [{"method": "r²SCAN+rVV10, roughly, in the small cell", "above_the_lowest_eV": 0.0, "net_spin_μB": 0, "structure": "One Ru lies in the sheet's middle plane, in line with a site of Se along the normal, with 6 In at 2.71 Å and 2 Se at 2.79 Å."}, {"method": "r²SCAN+rVV10, roughly, in the small cell", "above_the_lowest_eV": 0.85, "net_spin_μB": 0, "structure": "One Ru lies in the sheet's middle plane, in a hollow, with 6 In at 2.67 (×2) and 2.69 (×4) Å and 2 Se at 2.94 and 2.96 Å."}, {"method": "r²SCAN+rVV10, roughly, in the small cell", "above_the_lowest_eV": 1.11, "net_spin_μB": 2, "structure": "One Ru lies 0.47 Å from the sheet's middle plane, in a hollow, with 6 In at 2.64 (×3), 2.79 (×2) and 2.81 Å."}], "run_times": ["r²SCAN+rVV10 single point in our DFT code (36 atoms): 12 s on 4 vCPUs (AMD EPYC).", "r²SCAN+rVV10 rough relaxations of the search, up to eight in turn, in our DFT code, 17 runs (37 atoms): 87 to 1,537 s each on 4 vCPUs (AMD EPYC 9755).", "relaxations with a learned potential, and not DFT (37 atoms): 5 s on one shared H100.", "r²SCAN+rVV10 single point in our DFT code, 7 runs (144 to 145 atoms): 79 to 348 s each on 16 vCPUs (AMD EPYC, AMD EPYC 9755).", "r²SCAN+rVV10 relaxation in our DFT code, 12 runs (145 atoms): 280 to 1,600 s each on 16 vCPUs (AMD EPYC 9755).", "HSE06 single point in our DFT code (144 atoms): 15 s on one H200.", "HSE06 relaxation in our DFT code, 15 runs (145 atoms): 16 to 41 s each on one H100.", "HSE06 search for a lower electronic state in our DFT code, 6 runs (145 atoms): 56 to 296 s each on one H100.", "r²SCAN+rVV10 search for a lower electronic state in our DFT code, 3 runs (145 atoms): 923 to 1,187 s each on 16 vCPUs (AMD EPYC 9755).", "r²SCAN+rVV10 search for a lower electronic state in our DFT code, in which at least one calculation stopped for want of memory, 3 runs (145 atoms): 584 to 979 s each on 16 vCPUs (AMD EPYC 9755).", "r²SCAN+rVV10 search for a lower electronic state in our DFT code, 3 runs (145 atoms): 25 to 54 s each on one H100.", "screened hybrid single point in our DFT code (144 atoms): 53 s on one H200.", "screened hybrid single point with a search for a lower electronic state in our DFT code, 5 runs (145 atoms): 81 to 276 s each on one H100.", "rev-vdW-DF2 single point in our DFT code (144 atoms): 48 s on 16 vCPUs (AMD EPYC).", "rev-vdW-DF2 relaxation with a search for a lower electronic state in our DFT code, 5 runs (145 atoms): 244 to 705 s each on 16 vCPUs (AMD EPYC 9755).", "r²SCAN+rVV10 spin–orbit single point in our DFT code (144 atoms): 18 s on one H200.", "r²SCAN+rVV10 spin–orbit single point with a search for a lower electronic state in our DFT code, 5 runs (145 atoms): 35 to 69 s each on one H100."]}